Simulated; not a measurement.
{"formula": "Cd2FeNpO6", "space_group": "P-1", "property": "orbital make-up of the electronic states", "method": {"name": "r²SCAN+U (U = 2.5 eV on Fe and 1 eV on Np), with Löwdin's projections of the states", "program": "dft", "known_error": "We haven't tested it with a U on an f shell, and without a U another choice of orbitals often changes a share by 10 to 60% of itself, and typically moves a centre by 0.1 eV, or by 0.3 for an early metal's d and 0.7 for a metal's p."}, "notes": ["The DFT code projects the states on free atoms' orbitals, made orthogonal by Löwdin's method, and our own script averages over energy, so counts and shares are approximate.", "A shell's centre is the mean energy of the middle 80% of its filled states, over all its element's atoms, and its marks are the means around their 10% and 90% points. Its count includes its share of the bonds, so a formally empty shell has one too.", "What a shell has below the lowest energy that is counted, as in the 2s bands of N, O and F, is left out, so its count can be short.", "In our tests against measurement (in arXiv:1505.05245 and arXiv:2007.11150), r²SCAN put the d states of Zn and Cd 1.6 to 3.2 eV too high.", "Energies are from the valence-band top, and states are counted down to −12 eV, or −17 for Cd 4d. A shell may have gaps between its marks, so its centre is a mean and needn't be a level. Weight in a distant band can pull a mark far out, and the centre too.", "The U lowers the filled states of the shell that it acts on and raises the empty ones, so these figures depend on its size.", "In reality the 5f states of Np are much changed by spin–orbit coupling and by correlation, which are left out, so their figures are only a rough guide.", "The shares of the highest filled and the lowest empty state are means over any states that are degenerate with them. Those within 0.3 eV can differ, since a flatter band nearby can outweigh that state.", "The rest of the states lies in shells that aren't named, such as most elements' outer s, or in no orbital, as between the atoms. Most metals' empty p shells aren't projected on, so their neighbours' counts and shares take in part of that weight.", "The d shell of Np is wide enough to take in part of the neighbours' states, so its weight in the filled states can be too high.", "The remaining notes are on the crystal's structure and ground state.", "The ground state's moments on neptunium are the spins alone, without the orbital moments that spin–orbit coupling brings. The real moments on neptunium, and their order, may be quite different, or they may vanish.", "In our tests on oxides, the gap in r²SCAN with a U missed measured ones by 0.5 eV on average, and was about as often too wide as too narrow.", "r²SCAN+U can choose the wrong magnetic order, or give one to a crystal that really has none."], "caution": "The crystal's structure or ground state is in some doubt; see the notes after the results.", "values": {"filled_shells": {"Cd 4d": {"electrons_per_atom": 9.9, "centre_eV": -8.38, "lower_mark_eV": -8.6, "upper_mark_eV": -7.0}, "Fe 3d": {"electrons_per_atom": 6.1, "centre_eV": -3.51, "lower_mark_eV": -6.0, "upper_mark_eV": -0.4}, "Np 6d": {"electrons_per_atom": 1.8, "centre_eV": -5.12, "lower_mark_eV": -7.1, "upper_mark_eV": -3.3}, "Np 5f": {"electrons_per_atom": 3.6, "centre_eV": -2.95, "lower_mark_eV": -4.9, "upper_mark_eV": -1.7}, "O 2p": {"electrons_per_atom": 4.9, "centre_eV": -3.85, "lower_mark_eV": -6.3, "upper_mark_eV": -2.2}}, "shares_within_0.3_eV_of_the_valence_band_top_percent": {"Fe 3d": 87, "O 2p": 7, "Np 5f": 4, "Np 6d": 1, "the rest": 1}, "shares_within_0.3_eV_of_the_conduction_band_bottom_percent": {"Np 5f": 81, "O 2p": 12, "the rest": 7}, "shares_of_the_highest_filled_state_percent": {"Fe 3d": 85, "O 2p": 14, "the rest": 1}, "shares_of_the_lowest_empty_state_percent": {"Np 5f": 83, "O 2p": 9, "the rest": 8}, "other_spins_edge_below_the_valence_band_top_eV": 1.01, "other_spins_edge_above_the_conduction_band_bottom_eV": 0.38, "top_and_bottom_have_opposite_spins": true}, "structure": {"cell": {"a": 5.522, "b": 5.574, "c": 5.765, "alpha": 90.91, "beta": 118.42, "gamma": 119.05}, "sites": [["Cd", "2i", 0.4599, 0.7339, 0.1825], ["Fe", "1a", 0, 0, 0], ["Np", "1g", 0, 0.5, 0.5], ["O", "2i", 0.1026, 0.7352, 0.25], ["O", "2i", 0.1212, 0.8608, 0.7678], ["O", "2i", 0.4885, 0.6301, 0.7573]], "relaxed_in": "r²SCAN+U (U = 2.5 eV on Fe and 1 eV on Np)", "starting_structure": "a calculated one from the Alexandria database"}, "ground_state": {"method": "r²SCAN+U", "program": "dft", "energy_above_hull_meV_per_atom": 97, "magnetic_order": "ferromagnetic"}, "notes_on_the_results": {"notes": ["The remaining notes are on the crystal's structure and ground state.", "The electrons with a U may settle in several states, and this is the lowest that a search found in this cell. An order of f orbitals can distort a crystal far more here than it really does."]}, "run_times": {"this_property": ["r²SCAN+U single point with density of states (10 atoms, 294 k-points, 2,016-point k-mesh for the density of states, spin-polarised): 3.7 min on 16 vCPUs (Intel Xeon)."]}}